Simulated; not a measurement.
{"formula": "Fe2PuCl8", "space_group": "C2/m", "property": "band gap", "method": {"name": "HSE06, without phonons or spin–orbit coupling", "program": "dft", "known_error": "We have no test on such magnets, and in our tests on four magnetic dioxides of actinides HSE06 missed the measured gap by 0.3 eV on average."}, "notes": ["Whether the gap is direct is judged in the zone of the magnetic cell, which is twice as large as the crystal's primitive cell and folds its bands.", "HSE06 can hold up moments and open a false gap in a compound that is really a metal, as many with one d electron or a mixed valence are.", "Spin–orbit coupling, which is left out, splits a partly filled f shell, and may change this gap markedly.", "The remaining notes are on the crystal's structure and ground state.", "A partly filled 5f shell has several states in r²SCAN, and a calculation can end in one that is up to 0.1 eV per atom above the lowest, with another gap and another ranking of the magnetic orders.", "r²SCAN puts the filled 5f levels of plutonium too high and the empty ones too low, so the real gap may be much wider than r²SCAN's, as it was by 1.5 to 2 eV in our tests of three dioxides.", "r²SCAN+U+rVV10 can choose the wrong magnetic order, or give one to a crystal that really has none."], "caution": "The crystal's structure or ground state is in some doubt; see the notes after the results.", "structure": {"cell": {"a": 12.88, "b": 7.372, "c": 6.24, "beta": 93.21}, "sites": [["Fe", "4i", 0.1866, 0, 0.6306], ["Pu", "2a", 0, 0, 0], ["Cl", "4i", 0.1729, 0, 0.2563], ["Cl", "4i", 0.3474, 0, 0.7555], ["Cl", "8j", 0.084, 0.2386, 0.7446]], "relaxed_in": "r²SCAN+U+rVV10 (U = 2.5 eV on Fe)", "starting_structure": "a calculated one from the Alexandria database"}, "values": {"band_gap_eV": 0.63, "gap_type": "indirect, but nearly direct", "least_direct_gap_eV": 0.66, "band_gap_with_spin_orbit_eV": null, "sizes_of_the_largest_moments_within_atomic_spheres_μB": {"Pu": 4.45, "Fe": 3.63, "Cl": 0.12}}, "ground_state": {"method": "r²SCAN+U+rVV10", "program": "dft", "energy_above_hull_meV_per_atom": 114, "band_gap_eV": 0.52, "band_gap_with_spin_orbit_eV": 0.61, "magnetic_order": "antiferromagnetic"}, "notes_on_the_results": {"notes": ["HSE06 with spin–orbit coupling isn't set up here for magnets. The change that the coupling makes in r²SCAN+U+rVV10 would leave a gap of 0.73 eV, but what it does to this partly filled shell there needn't hold in HSE06.", "The remaining notes are on the crystal's structure and ground state.", "The crystal's relaxation moved far from the starting structure.", "The ground state's moments on plutonium are the spins alone, without the orbital moments that spin–orbit coupling brings. The real moments on plutonium, and their order, may be quite different, or they may vanish."]}, "run_times": {"this_property": ["HSE06 single point with band energies, 2 runs (22 atoms, 18 k-points, bands at 7 k-points, spin-polarised): 12 min each on 32 vCPUs (Intel Xeon).", "PBEsol+U single point, 2 runs (22 atoms, 4 k-points, spin-polarised): 23 s to 2.6 min each on 4 vCPUs (Intel Xeon).", "PBEsol+U search for the lowest filling of the orbitals (22 atoms, 4 k-points, spin-polarised, light settings): 2.9 min on 4 vCPUs (Intel Xeon).", "Together these used 13 vCPU-hours."]}}